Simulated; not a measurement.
{"formula": "CsEr2Cu3S5", "space_group": "Cmcm", "property": "infrared spectrum", "method": {"name": "r²SCAN, from the harmonic vibrations at Γ and the Born charges", "program": "our DFT code", "known_error": "In our tests of r²SCAN on 200 measured infrared and Raman lines of 41 crystals, half of the frequencies were within 1.6% and nine in ten within 7%, soft ones worst, but no intensity was compared with a measurement; none of those tests used our PAW files with 4f in the core."}, "notes": ["By symmetry, the optical modes are 11Ag + 7B1g + 4B2g + 11B3g, seen in Raman spectra alone; 10B1u + 10B2u + 6B3u, seen in infrared spectra alone; and 4Au, seen in neither.", "Only a few kinds of bond are examined in naming a mode's motion, so it may also stretch others.", "The lines are at their harmonic, transverse frequencies, and a negative one is imaginary. Stability away from Γ wasn't calculated. Intensities are areas, averaged over directions and for a mole of the formula as it's written. A relative one has the largest as 100, and is null where symmetry forbids the line. Brackets give the direction of the field that is absorbed. Only the main shares of the kinetic energy are given.", "The remaining notes are on the crystal's structure and ground state.", "Er is calculated as trivalent, with its 4f electrons held in the core, so their moment and levels are left out. Its PAW file is pslibrary's, regenerated with an added f projector that was set by agreement with VASP.", "r²SCAN puts Cu's and Ag's filled d levels too high, so such a compound's gap is typically 0.6 to 1.1 eV too narrow, and can close."], "caution": "Some of these results are doubtful; see the notes after them.", "values": {"infrared_active_lines": 26, "strongest_line_cm-1": null, "as_calculated_for_the_unstable_structure": {"strongest_line_cm-1": 205, "its_intensity_km_per_mol": 926, "total_intensity_km_per_mol": 3197, "highest_polar_longitudinal_frequency_cm-1": 345, "lines": [{"frequency_cm-1": -57, "symmetry": "B1u (∥ c)", "relative_intensity": 8, "raman_active": false, "kinetic_energy": "Cu 85%"}, {"frequency_cm-1": -40, "symmetry": "B3g", "relative_intensity": null, "raman_active": true, "kinetic_energy": "Cu 95%"}, {"frequency_cm-1": 37, "symmetry": "Au", "relative_intensity": null, "raman_active": false, "kinetic_energy": "Er 58%, Cu 23%, S 19%"}, {"frequency_cm-1": 43, "symmetry": "B1u (∥ c)", "relative_intensity": 0, "raman_active": false, "kinetic_energy": "Er 47%, Cu 36%, S 17%"}, {"frequency_cm-1": 44, "symmetry": "B1g", "relative_intensity": null, "raman_active": true, "kinetic_energy": "Cs 68%"}, {"frequency_cm-1": 51, "symmetry": "Ag", "relative_intensity": null, "raman_active": true, "kinetic_energy": "Cs 49%, Cu 25%, Er 16%"}, {"frequency_cm-1": 57, "symmetry": "B3u (∥ a)", "relative_intensity": 0, "raman_active": false, "kinetic_energy": "Cs 76%"}, {"frequency_cm-1": 59, "symmetry": "B2u (∥ b)", "relative_intensity": 0, "raman_active": false, "kinetic_energy": "Cu 41%, Er 31%, S 18%"}, {"frequency_cm-1": 67, "symmetry": "B2u (∥ b)", "relative_intensity": 0, "raman_active": false, "kinetic_energy": "Cu 54%, Cs 28%"}, {"frequency_cm-1": 68, "symmetry": "B2g", "relative_intensity": null, "raman_active": true, "kinetic_energy": "Er 77%"}, {"frequency_cm-1": 69, "symmetry": "B1g", "relative_intensity": null, "raman_active": true, "kinetic_energy": "Er 56%, Cs 24%"}, {"frequency_cm-1": 71, "symmetry": "B3g", "relative_intensity": null, "raman_active": true, "kinetic_energy": "Er 68%, Cs 16%"}, {"frequency_cm-1": 76, "symmetry": "Ag", "relative_intensity": null, "raman_active": true, "kinetic_energy": "Er 53%, Cu 29%"}, {"frequency_cm-1": 80, "symmetry": "B3g", "relative_intensity": null, "raman_active": true, "kinetic_energy": "Cs 66%, Cu 18%"}, {"frequency_cm-1": 81, "symmetry": "B1g", "relative_intensity": null, "raman_active": true, "kinetic_energy": "Cu 85%"}, {"frequency_cm-1": 81, "symmetry": "B2g", "relative_intensity": null, "raman_active": true, "kinetic_energy": "Cu 81%"}, {"frequency_cm-1": 82, "symmetry": "B1u (∥ c)", "relative_intensity": 0, "raman_active": false, "kinetic_energy": "Cu 52%, Er 38%"}, {"frequency_cm-1": 84, "symmetry": "B3u (∥ a)", "relative_intensity": 5, "raman_active": false, "kinetic_energy": "Cu 56%, Er 25%, S 15%"}, {"frequency_cm-1": 85, "symmetry": "Au", "relative_intensity": null, "raman_active": false, "kinetic_energy": "Cu 67%, Er 29%"}, {"frequency_cm-1": 86, "symmetry": "B1g", "relative_intensity": null, "raman_active": true, "kinetic_energy": "Cu 58%, S 20%, Er 18%"}, {"frequency_cm-1": 86, "symmetry": "B3u (∥ a)", "relative_intensity": 0, "raman_active": false, "kinetic_energy": "Cu 76%"}, {"frequency_cm-1": 90, "symmetry": "B2u (∥ b)", "relative_intensity": 0, "raman_active": false, "kinetic_energy": "Cu 41%, Er 33%, Cs 24%"}, {"frequency_cm-1": 91, "symmetry": "Ag", "relative_intensity": null, "raman_active": true, "kinetic_energy": "Cu 84%"}, {"frequency_cm-1": 91, "symmetry": "B1u (∥ c)", "relative_intensity": 3, "raman_active": false, "kinetic_energy": "Cs 74%, Cu 20%"}, {"frequency_cm-1": 92, "symmetry": "B3g", "relative_intensity": null, "raman_active": true, "kinetic_energy": "Cu 82%"}, {"frequency_cm-1": 100, "symmetry": "Ag", "relative_intensity": null, "raman_active": true, "kinetic_energy": "Cu 60%, Cs 32%"}, {"frequency_cm-1": 102, "symmetry": "B3g", "relative_intensity": null, "raman_active": true, "kinetic_energy": "Er 74%"}, {"frequency_cm-1": 103, "symmetry": "B2u (∥ b)", "relative_intensity": 3, "raman_active": false, "kinetic_energy": "Cu 55%, Er 17%, Cs 17%"}, {"frequency_cm-1": 120, "symmetry": "Ag", "relative_intensity": null, "raman_active": true, "kinetic_energy": "Er 78%"}, {"frequency_cm-1": 121, "symmetry": "B1u (∥ c)", "relative_intensity": 2, "raman_active": false, "kinetic_energy": "Cu 63%, Er 26%"}, {"frequency_cm-1": 126, "symmetry": "B2u (∥ b)", "relative_intensity": 2, "raman_active": false, "kinetic_energy": "Cu 61%, Er 28%"}, {"frequency_cm-1": 130, "symmetry": "B3g", "relative_intensity": null, "raman_active": true, "kinetic_energy": "Cu 70%, Er 18%"}, {"frequency_cm-1": 130, "symmetry": "Ag", "relative_intensity": null, "raman_active": true, "kinetic_energy": "Cu 66%, Er 20%"}, {"frequency_cm-1": 181, "symmetry": "B1u (∥ c)", "relative_intensity": 73, "raman_active": false, "kinetic_energy": "S 71%, Cu 18%", "motion": "stretches Cu–S"}, {"frequency_cm-1": 197, "symmetry": "B2u (∥ b)", "relative_intensity": 0, "raman_active": false, "kinetic_energy": "S 83%", "motion": "stretches Cu–S"}, {"frequency_cm-1": 200, "symmetry": "Ag", "relative_intensity": null, "raman_active": true, "kinetic_energy": "S 71%, Cu 16%", "motion": "stretches Cu–S"}, {"frequency_cm-1": 205, "symmetry": "Au", "relative_intensity": null, "raman_active": false, "kinetic_energy": "S 82%"}, {"frequency_cm-1": 205, "symmetry": "B3u (∥ a)", "relative_intensity": 100, "raman_active": false, "kinetic_energy": "S 82%"}, {"frequency_cm-1": 215, "symmetry": "B3g", "relative_intensity": null, "raman_active": true, "kinetic_energy": "S 84%", "motion": "stretches Cu–S"}, {"frequency_cm-1": 217, "symmetry": "B1g", "relative_intensity": null, "raman_active": true, "kinetic_energy": "S 90%"}, {"frequency_cm-1": 217, "symmetry": "B2g", "relative_intensity": null, "raman_active": true, "kinetic_energy": "S 91%"}, {"frequency_cm-1": 223, "symmetry": "B2u (∥ b)", "relative_intensity": 79, "raman_active": false, "kinetic_energy": "S 75%, Er 20%"}, {"frequency_cm-1": 225, "symmetry": "B1u (∥ c)", "relative_intensity": 7, "raman_active": false, "kinetic_energy": "S 79%, Er 19%"}, {"frequency_cm-1": 238, "symmetry": "Ag", "relative_intensity": null, "raman_active": true, "kinetic_energy": "S 90%"}, {"frequency_cm-1": 242, "symmetry": "B3g", "relative_intensity": null, "raman_active": true, "kinetic_energy": "S 89%"}, {"frequency_cm-1": 251, "symmetry": "Ag", "relative_intensity": null, "raman_active": true, "kinetic_energy": "S 88%"}, {"frequency_cm-1": 252, "symmetry": "Au", "relative_intensity": null, "raman_active": false, "kinetic_energy": "S 95%", "motion": "stretches Cu–S"}, {"frequency_cm-1": 252, "symmetry": "B1g", "relative_intensity": null, "raman_active": true, "kinetic_energy": "S 94%", "motion": "stretches Cu–S"}, {"frequency_cm-1": 252, "symmetry": "B2g", "relative_intensity": null, "raman_active": true, "kinetic_energy": "S 94%", "motion": "stretches Cu–S"}, {"frequency_cm-1": 252, "symmetry": "B3u (∥ a)", "relative_intensity": 6, "raman_active": false, "kinetic_energy": "S 95%", "motion": "stretches Cu–S"}, {"frequency_cm-1": 252, "symmetry": "B2u (∥ b)", "relative_intensity": 0, "raman_active": false, "kinetic_energy": "S 90%", "motion": "stretches Cu–S"}, {"frequency_cm-1": 259, "symmetry": "B1u (∥ c)", "relative_intensity": 33, "raman_active": false, "kinetic_energy": "S 91%"}, {"frequency_cm-1": 269, "symmetry": "B3g", "relative_intensity": null, "raman_active": true, "kinetic_energy": "S 97%"}, {"frequency_cm-1": 269, "symmetry": "Ag", "relative_intensity": null, "raman_active": true, "kinetic_energy": "S 98%"}, {"frequency_cm-1": 282, "symmetry": "B2u (∥ b)", "relative_intensity": 2, "raman_active": false, "kinetic_energy": "S 89%"}, {"frequency_cm-1": 283, "symmetry": "B1u (∥ c)", "relative_intensity": 7, "raman_active": false, "kinetic_energy": "S 98%"}, {"frequency_cm-1": 294, "symmetry": "B3g", "relative_intensity": null, "raman_active": true, "kinetic_energy": "S 96%"}, {"frequency_cm-1": 304, "symmetry": "B2u (∥ b)", "relative_intensity": 3, "raman_active": false, "kinetic_energy": "S 98%"}, {"frequency_cm-1": 304, "symmetry": "Ag", "relative_intensity": null, "raman_active": true, "kinetic_energy": "S 98%", "motion": "stretches Cu–S"}, {"frequency_cm-1": 319, "symmetry": "B1u (∥ c)", "relative_intensity": 6, "raman_active": false, "kinetic_energy": "S 99%"}, {"frequency_cm-1": 327, "symmetry": "B3g", "relative_intensity": null, "raman_active": true, "kinetic_energy": "S 95%"}, {"frequency_cm-1": 342, "symmetry": "B3u (∥ a)", "relative_intensity": 4, "raman_active": false, "kinetic_energy": "S 73%, Cu 27%", "motion": "stretches Cu–S"}, {"frequency_cm-1": 342, "symmetry": "B1g", "relative_intensity": null, "raman_active": true, "kinetic_energy": "S 73%, Cu 27%", "motion": "stretches Cu–S"}]}}, "structure": {"cell": {"a": 3.925, "b": 13.977, "c": 16.665}, "sites": [["Cs", "4c", 0, 0.0634, 0.25], ["Er", "8f", 0, 0.1929, 0.5921], ["Cu", "4c", 0, 0.3445, 0.25], ["Cu", "8f", 0, 0.4173, 0.5364], ["S", "4c", 0, 0.7692, 0.25], ["S", "8f", 0, 0.1695, 0.0676], ["S", "8f", 0, 0.4366, 0.1084]], "relaxed_in": "r²SCAN", "starting_structure": "a measured one from the Crystallography Open Database"}, "ground_state": {"method": "r²SCAN", "program": "our DFT code", "energy_above_hull_meV_per_atom": 0, "magnetic_order_without_4f_moments": "none"}, "notes_on_the_results": {"notes": ["No line or strength counts as a value, since the structure is unstable.", "The Born charges, as means over directions and each element's atoms, are 1.46 for Cs, 3.91 for Er, 0.70 for Cu and −2.28 for S. A line's dipole needn't follow from the mean Born charges, since their principal values run from 1.06 to 1.73 for Cs, from 0.38 to 1.22 for Cu and from −3.87 to −1.37 for S.", "An imaginary frequency means that in r²SCAN the crystal would distort along that vibration. Moving the atoms along the vibration at 57i cm⁻¹ would lower the space group to Cmc2_1."]}, "run_times": {"this_property": ["Our DFT code, r²SCAN DFPT Γ-point phonons, permittivity and Born charges with their ground state (22 atoms, 48 k-points, 336-point k-mesh for the field's response in a reduced basis): 59 min on 16 vCPUs (Intel Xeon)."]}}